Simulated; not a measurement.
{"formula": "Na2BiInSe4", "space_group": "P2/m", "property": "effective masses", "method": {"name": "r²SCAN+rVV10 without spin–orbit coupling or phonons, as the bare bands' conductivity masses, averaged over each edge's carriers at 300 K", "program": "The DFT code and BoltzTraP2 26.3.1", "known_error": "In our tests against HSE06 with spin–orbit coupling, r²SCAN's mean masses were 8% off for the electrons of 12 semiconductors and 13% off for the holes of nine, which were mostly too light."}, "notes": ["A carrier's mass is the harmonic mean over directions.", "The distance to the next band is the least at one k-point, among the states within 0.1 eV of the edge.", "Spin–orbit coupling on its heavy atoms can change the masses markedly.", "Coordinates of k are in the reciprocal axes of the conventional cell."], "caution": "The crystal's structure or ground state is in some doubt; see the notes after the results.", "structure": {"cell": {"a": 7.085, "b": 4.074, "c": 7.342, "beta": 108.65}, "sites": [["Na", "1a", 0, 0, 0], ["Na", "1e", 0.5, 0.5, 0], ["Bi", "1f", 0, 0.5, 0.5], ["In", "1g", 0.5, 0, 0.5], ["Se", "2m", 0.2595, 0, 0.737], ["Se", "2n", 0.2709, 0.5, 0.2724]], "relaxed_in": "r²SCAN+rVV10", "starting_structure": "a calculated one from the Alexandria database"}, "values": {"electron_mass_mₑ": 0.24, "electron_masses_by_direction_mₑ": {"along b": 0.21, "along a": 0.24, "normal to the ab plane": 0.28}, "electron_density_of_states_mass_mₑ": 0.26, "effective_density_of_conduction_states_at_300_K_per_cm3": 3.4e+18, "conduction_bottom_at": "Γ", "distance_to_the_next_conduction_band_eV": 1.0, "hole_mass_mₑ": 0.78, "hole_masses_by_direction_mₑ": {"along b": 0.47, "at 5° from the normal to the bc plane": 0.72, "at 5° from c": 3.3}, "hole_density_of_states_mass_mₑ": 1.7, "effective_density_of_valence_states_at_300_K_per_cm3": 5.5e+19, "valence_top_at": "near k = (0.49, 0.14, −0.01)", "distance_to_the_next_valence_band_eV": 0.52}, "ground_state": {"method": "r²SCAN+rVV10", "program": "dft", "energy_above_hull_meV_per_atom": 14, "magnetic_order": "none"}, "notes_on_the_results": {"notes": ["The remaining notes are on the crystal's structure and ground state.", "Spin–orbit coupling narrows the gap in r²SCAN+rVV10 little, if at all. In our tests on such compounds of Pb, Bi or Po, that gap was typically 20 to 30% narrower than HSE06's, which may itself be too wide."]}, "run_times": {"this_property": ["r²SCAN+rVV10 single point with band energies, 2 runs (8 atoms, 50 k-points): 8 s (bands at 1 k-point) and 18 s (bands at 78 k-points) on 4 vCPUs (Intel Xeon).", "r²SCAN+rVV10 single point with band energies, 4 runs (8 atoms, 50 k-points): from 14 s (bands at 294 k-points) to 20 s (bands at 320 k-points) on 16 vCPUs (Intel Xeon), summing to 68 s.", "BoltzTraP2, band interpolation and Boltzmann transport (8 atoms, 2 bands, 582 irreducible k-points): 5 s on 4 vCPUs (Intel Xeon).", "Together these used 20 vCPU-minutes."]}}